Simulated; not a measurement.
{"formula": "Sr5NbN5", "space_group": "Pbcm", "property": "barrier to an ion's migration", "of": {"ion": "Sr", "charge": 2, "mechanism": "vacancy", "path": "the easiest that leads in all three directions"}, "method": {"name": "r²SCAN in a supercell, on paths from nudged elastic bands in the learned potential PET-OMat", "program": "The DFT code, with UPET 0.3.1 and ASE 3.30 for the paths", "known_error": "For doubly charged ions in crystals without moments we have compared only four barriers with measurements, which plain r²SCAN missed by 0.1 to 0.3 eV, three of them too low."}, "notes": ["The barrier is the least energy, above the lowest form of one isolated vacancy, at which the hops that were found join into one network in three directions. The energy to make the vacancy, its binding to other defects, and zero-point motion are left out.", "The potential's own figures come from structures that the learned potential PET-OMat relaxed and DFT didn't. The potential was trained on PBE, and has no notion of charge.", "Within one search, any second potential only recalculates the energies, with no atom moved, and its figures aren't given here.", "An element's sites are numbered in the order in which the structure lists them.", "The search follows a limited number of forms and hops, and can miss a lower path.", "Fixed settings of the search for hops, unless a run says otherwise: BFGS relaxes the defect's forms to 0.015 eV/Å or for 150 steps, whichever comes first. Each hop is first relaxed halfway along, in up to 5 of the roomiest ways past the atoms in between. Only hops that may bear on a barrier, and a few more, get a band, by one of those ways. Another way gets one only if its middle lies below that band's top, so a lower way can be missed. A band starts with 5 to 9 images between its ends, and has springs of 1 eV/Å² and the improved tangent. FIRE moves it to 0.3 eV/Å or for 25 steps, and then, with its top image climbing and looser limits for the others, to 0.04 eV/Å or for 80 steps. A band that passes a resting place is split there. A top image that hasn't settled is then moved on its own, by BFGS. A hop is given up if its ends relax to other places, if over 0.12 eV/Å is left on its top image, or if an atom jumps over 2.2 Å between images. In a larger cell BFGS relaxes each form and saddle to 0.01 eV/Å or for 110 steps, with a saddle kept from moving along its unstable mode, or along its band if none is found. It counts as lost there if its fastest atom's distance to one of its 4 nearest neighbours changes by over 0.3 Å. Any band still running 120 minutes into the search is stopped, and so is any relaxation at 180 minutes.", "Fixed settings of the denser bands in PET-OMat: up to 12 hops that still have no saddle, and may decide the easiest path or the barrier that was asked for, get such bands from two starts, and keep the lower. Those have 7 to 35 images between their ends, whatever number the run has set, and springs of 5 eV/Å². FIRE moves them whole for up to 250 steps, and only then do their top images climb, by BFGS. They are given up 220 minutes into the search, and in this potential the search's other two limits on time are 180 minutes longer than usual.", "Fixed settings of DFT's correction of a hop: it takes up to 10 quasi-Newton steps, which start from the potential's force constants and move no atom over 0.2 Å. They end once the next is predicted to change the energy by under 0.02 eV, or 0.06 after the last that is allowed, and that change is added. A saddle whose first forces reach 0.15 eV/Å (rms) is also tested by a step off it, if any step is left.", "The remaining notes are on the crystal's structure and ground state.", "The gap in r²SCAN is typically 20 to 30% too narrow, by our tests."], "caution": "Some of these results are doubtful; see the notes after them.", "structure": {"cell": {"a": 6.456, "b": 17.898, "c": 7.289}, "sites": [["Sr", "4c", 0.0412, 0.25, 0], ["Sr", "4d", 0.1855, 0.0805, 0.25], ["Sr", "4d", 0.495, 0.735, 0.25], ["Sr", "8e", 0.2913, 0.5753, 0.0065], ["Nb", "4d", 0.2783, 0.4069, 0.25], ["N", "4d", -0.0034, 0.4482, 0.25], ["N", "4d", 0.1423, 0.6761, 0.25], ["N", "4d", 0.4746, 0.489, 0.25], ["N", "8e", 0.352, 0.1539, 0.5317]], "relaxed_in": "r²SCAN", "starting_structure": "a measured one from the Crystallography Open Database"}, "values": {"barrier_in_all_three_directions_eV": 1.28, "hops_calculated_in_DFT": [{"between": "Sr2 and Sr4", "length_Å": 3.43, "saddle_above_the_lowest_form_eV": 0.83}, {"between": "Sr2 and Sr4", "length_Å": 3.55, "direction": "along ⟨201⟩", "saddle_above_the_lowest_form_eV": 1.0}, {"between": "Sr3 and Sr3", "length_Å": 3.68, "direction": "in the bc plane", "saddle_above_the_lowest_form_eV": 1.07}, {"between": "Sr2 and Sr3", "length_Å": 3.45, "direction": "along ⟨210⟩", "saddle_above_the_lowest_form_eV": 1.15}, {"between": "Sr4 and Sr4", "length_Å": 3.81, "saddle_above_the_lowest_form_eV": 1.28}, {"between": "Sr1 and Sr4", "length_Å": 3.79, "direction": "along ⟨210⟩", "saddle_above_the_lowest_form_eV": 1.36}, {"between": "Sr3 and Sr1", "length_Å": 3.52, "saddle_above_the_lowest_form_eV": 1.59}, {"between": "Sr3 and Sr4", "length_Å": 4.09, "saddle_above_the_lowest_form_eV": 1.71}, {"between": "Sr3 and Sr4", "length_Å": 3.61, "saddle_above_the_lowest_form_eV": 1.74}], "energy_above_the_lowest_form_eV": {"Sr2": 0.0, "Sr3": 0.47, "Sr1": 0.54}, "neighbours_of_the_moving_ion": {"at_the_limiting_saddle": "4 N at 2.47 to 2.84 Å and 2 Nb at 3.31 Å", "nearest_other_atom_there": "N at 3.32 Å", "nearest_N_when_it_is_on_its_lattice_site": "5 at 2.63 to 2.71 Å"}, "by_the_learned_potential_alone": {"barrier_in_all_three_directions_without_size_correction_eV": 1.18, "energies_along_the_limiting_hop_without_size_correction_eV": [0.71, 0.89, 0.85, 0.69, 0.4, 0.07, 0.02, 0.27, 0.67, 0.9, 0.93, 0.72, 0.66, 0.7, 0.62, 0.47, 0.47, 0.65, 0.75, 0.85, 1.09, 1.18, 0.9, 0.78, 0.76, 0.74, 0.75, 0.95, 0.89, 0.61, 0.14, 0.11, 0.45, 0.72, 0.87, 0.89, 0.74], "limiting_hop_bows_by_Å": 0.2}}, "ground_state": {"method": "r²SCAN", "program": "dft", "energy_above_hull_meV_per_atom": 0, "magnetic_order": "none"}, "notes_on_the_results": {"notes": ["The supercell has 88 atoms and repeats every 9.7 Å, with the crystal's lattice held. The vacancy is made by removing Sr²⁺, against a uniform background charge, so no polaron goes with it. PET-MAD was tried first, but didn't reach the saddle of a hop that might decide the barrier.", "As the potential relaxes it in this supercell, without DFT, the vacancy is lowest at Sr2 (1 atom of N has moved 1.1 Å). It is 0.37 eV higher at Sr1, 0.37 eV higher at Sr3 and 0.71 eV higher at Sr4.", "The potential, which knows no charge, moves atoms of another element by over 0.7 Å, so DFT also started the charged vacancy without that move. From both starts DFT left those atoms in the same places, to within 0.6 Å, though these needn't be where the potential put them.", "The path passes a resting place that DFT didn't calculate, and that the potential, on a structure that it alone relaxed, puts within 0.11 eV of the lowest form. If DFT had it lower than that form, the barrier would be higher by the difference.", "The barrier isn't corrected for the strain between the defect and its periodic copies, which is often worth 0.1 eV. The potential's correction, from a cell of 264 atoms (14.6 Å), wasn't applied, since not every form and saddle could be followed into that cell. With the larger cell's energies, the potential's own barrier would go from 1.18 to 1.40 eV. No elastic band was run there, and its forms and saddles were only relaxed again, so one of them may have turned into another. By a sum over point charges, the charge's interaction with its copies makes the barrier too high by about 1.6 eV divided by the static permittivity, which wasn't calculated.", "In the potential, and before any correction for the cell's size, the limiting hop has a resting place on the way, 1.16 eV below the saddle.", "On the potential's vacancy and saddle, r²SCAN found forces of 0.25 eV/Å (rms). Relaxing them in r²SCAN moved atoms by up to 0.14 Å. That took 1 step for the vacancy and 1 step for the saddle.", "Of 19 candidate hops, the potential has a finished band for 14. The search dropped 2 of the 19 beforehand, for lying over about 5 eV halfway or for sliding to another resting place. With no correction for the cell's size, it has the limiting hop's top at 1.18 eV. The lowest hops that this calculation left to the potential are one from Sr1 to Sr1, of 3.64 Å along c, with its top at 1.48 eV; one from Sr3 to Sr1, of 3.92 Å, at 1.64 eV; one from Sr2 to Sr1, of 3.66 Å, at 1.78 eV. Those with no finished band include one from Sr4 to Sr4, of 3.74 Å along c, whose roughly relaxed middle lies at 2.26 eV.", "The easiest path, which crosses the crystal along c, takes 1.00 eV, by a calculation that rests partly on structures which only the potential relaxed."]}, "run_times": {"this_property": ["The learned potential PET-MAD, relaxations and nudged elastic bands for a vacancy's hops, then single points of the smaller cell in PET-OMat (87 atoms, at least 14 paths, minima and saddles relaxed again with 263 atoms): 1.7 h on 16 vCPUs (AMD EPYC).", "The learned potential PET-OMat, relaxations and nudged elastic bands for a vacancy's hops, then single points of the smaller cell in PET-MAD (87 atoms, at least 14 paths, minima and saddles relaxed again with 263 atoms): 77 min on 16 vCPUs (AMD EPYC).", "The learned potential PET-OMat, finite-difference Hessian to precondition DFT's steps, 13 runs (87 atoms): 41 to 50 s each on 4 vCPUs (Intel Xeon), summing to 9.6 min.", "r²SCAN single point, 34 runs (87 atoms, 1 k-point, charged cell): 22 to 62 s each on 4 vCPUs (AMD EPYC), summing to 20 min.", "Together these used 50 vCPU-hours."]}}